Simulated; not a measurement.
{"formula": "Sn4Bi", "space_group": "R-3m", "property": "electric field gradients and quadrupole couplings", "method": {"name": "r²SCAN+rVV10", "program": "dft", "known_error": "In our tests on 74 crystals, 83 quadrupole couplings of various elements lay typically 10% from the measured ones, and within 25% four times in five, though small ones can be far off."}, "notes": ["The gradients are for atoms at rest. Vzz is the tensor's principal value of largest size. A coupling is the size of eQVzz/h, for the isotope's tabulated quadrupole moment Q (Stone, IAEA, INDC(NDS)-0833, 2021, and for Bi arXiv:2503.19488). A site's number counts its element's sites in the structure's order. The gradients are calculated with harder PAW data than usual, which can change the gradients at elements other than Bi by about a tenth.", "Spin–orbit coupling is left out, which can move the gradients at and beside Sn and Bi. In our tests it moved some heavy elements' by next to nothing, and Bi's in Bi₂Se₃ by over half."], "caution": "Some of these results are doubtful; see the notes after them.", "values": {"sites": {"Sn1": {"Vzz_1e21_V_per_m2": -3.05, "asymmetry": 0.0}, "Sn2": {"Vzz_1e21_V_per_m2": -0.59, "asymmetry": 0.0}, "Bi": {"Vzz_1e21_V_per_m2": -6.27, "asymmetry": 0.0, "Vzz_axis": "along c", "isotope": "209Bi", "quadrupole_coupling_size_MHz": 64.0, "highest_NQR_line_MHz": 10.7}}}, "structure": {"cell": {"a": 3.462, "c": 40.177}, "sites": [["Sn", "6c", 0, 0, 0.1992], ["Sn", "6c", 0, 0, 0.4029], ["Bi", "3a", 0, 0, 0]], "relaxed_in": "r²SCAN+rVV10", "starting_structure": "a guess, made by putting other elements into another crystal's structure, and relaxing or resizing it with learned potentials"}, "ground_state": {"method": "r²SCAN+rVV10", "program": "dft", "energy_above_hull_meV_per_atom": 208, "magnetic_order": "none"}, "notes_on_the_results": {"notes": ["By Löwdin's projections, Bi's p orbital along the axis of Vzz holds 0.99 electrons, and the two across it 0.99 each on average. These counts move charge from anions to cations, so they compare only between sites with like neighbours, and to about 0.03 electron. In our tests an imbalance of under 0.2 electron followed the gradient poorly.", "At Sn1 and Sn2, a coarser mesh of k-points may change the gradient by up to a quarter, or by 0.04 × 10²¹ V/m² where it is small."]}, "run_times": {"this_property": ["r²SCAN+rVV10 single point with electric field gradients, 2 runs (5 atoms, 800 eV cutoff): 14 s (1,568 k-points) and 22 s (2,888 k-points) on 16 vCPUs (AMD EPYC).", "r²SCAN+rVV10 single point (5 atoms, 675 k-points): 16 s on 4 vCPUs (AMD EPYC).", "Together these used 11 vCPU-minutes."]}}